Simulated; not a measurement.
{"step": "SiHCl3* → SiCl3* + H*", "covered_by": "(Cp)*, 7 in the cell, or 3.9 a nm²", "abbreviations": {"Cp": "cyclopentadienyl, C5H5"}, "face": "C54-TiSi₂(111)", "about": "Part of a network of reactions for the thermal atomic layer deposition of TiSi2 on itself. The slab was cut from the crystal at rev-vdW-DF2's lattice (a = 4.805, b = 8.267, c = 8.541 Å), and is 6.9 Å thick, with its lowest 42% of atoms held and Si outermost. In rev-vdW-DF2 it had the lowest surface energy of 26 endings of 9 low-index faces that aren't polar, each in its smallest cell, at chemical potentials midway between those of the film's equilibria with its two neighbouring solids. In rev-vdW-DF2's tests of this slab with Cl, CO and an adatom, a finer k-mesh than the energies' moved an energy of adsorption by up to 0.01 eV (1.1%), a wider cell (where the site was the same) by 0.006 eV (0.5%), and more held layers by 0.04 eV (3.5%), where the percentages are of those energies' mean size. The film is taken to be this form of the crystal, though it may grow in another, or be amorphous.", "method": "Plane-wave PAW DFT in our DFT code. rev-vdW-DF2 made the structures and vibrations, from starts that learned potentials proposed, and r²SCAN+rVV10, optB88-vdW and RPBE are single points on those structures. optB88-vdW is close kin to rev-vdW-DF2, so their agreement shows little. RPBE has no dispersion, so it binds large fragments too weakly, to the slab and to each other. A star marks what is adsorbed. Energies are electronic, with no zero-point energy unless they say so. PET-MAD ran with D3 dispersion. The slab is Ti32Si64, with its lowest 40 atoms held, in a cell of 1.82 nm² by 25 Å, with a dipole correction. Its k-mesh is 2×2 shifted for structures and 2×2 shifted for energies, which are extrapolated from a Gaussian smearing of 0.2 eV. Each energy had a search for lower electronic states. rev-vdW-DF2's also tested for a magnet, and the other methods have spin only where it found one. In a bond or a structure the slab's atoms are marked (s) and the layer's (l), and z is from the slab's highest atom under the layer alone. Atoms count as bonded within 1.22 times the sum of their covalent radii plus 0.1 Å, and hollows of different stacking aren't told apart. Wavenumbers are with the slab held still, so by the reduced mass the stretch of a bond to one of its atoms is too low, by up to about half where that atom is much the lighter. The layer is held still too, so the stretch of a heavy atom's bond to one of its light atoms can be several times too low. The layer's copies are spectators, and whatever the equation names is added to them. Every structure has that same count, which stay whole on the slab but are arranged anew, and its energy is taken against the layer alone, as its own search arranged it, which needn't be the lowest way. What is added can squeeze the spectators into the rest of a small cell, which can cost more than on a wide face at this coverage. Only a metal atom that is added, bare or in a complex, may bond to spectators, and not if one of its ligands is their like. Any other bond to one counts as another species, and so as another step. Whether such a layer would form, or last at a process's temperature, isn't tested here. Each reactant and product is at its lowest found, in a cell of its own with the whole layer. But SiHCl3* was sought by landing the free molecule, so a lower form may lie behind a barrier. A path may pass through such a form, and the values still count from the given one.", "the_layer_alone_in_rev-vdW-DF2": {"copies_by_their_bonds": {"C to 1 Si": 6, "C to 1 Si and 1 Ti; H to 1 Ti": 1}}, "search": "The learned potential PET-MAD began 18 scans and 40 guesses with the bonds half made, tried tops in 96 further arrangements of the spectators, and refined the lowest. DFT tried 1 of its lowest paths, and a lower one may exist. Moves between sites, of the spectators too, are taken to be faster than the step.", "known_errors": ["Against 15 barriers of small molecules on Ru, Rh, Ir and NiAl, derived from measurements (three are those of functionals that match molecular beams, one of them RPBE), the mean absolute error was 0.41 eV (46% of the mean size) in rev-vdW-DF2, 0.50 (55%) in r²SCAN+rVV10, 0.35 (39%) in optB88-vdW and 0.16 (18%) in RPBE. On average rev-vdW-DF2 put the 7 from the gas 0.56 eV (77%) too low, the 5 splittings on the surface 0.29 eV (31%) too low and the 3 recombinations 0.28 eV (22%) too high. In rev-vdW-DF2, 29 differences between them of over 0.2 eV (0.87 on average) were 58% off, and 86% had the right sign. So rev-vdW-DF2 missed our pass mark (0.2 eV and 25%, with differences under 50% off and 85% right in sign). RPBE met it. Trends between faces are barely tested. No measured case had a halogen, a precursor or a large ligand, or was on Mo or a silicide.", "That check is of clean faces. Among spectators only two values were checked, water's binding among O on Ru and CO's barrier to burning among O on Rh (with 0.44 of a layer, against the measured 0.5), and the mean absolute error was 0.18 eV (20% of the mean size) in rev-vdW-DF2, 0.33 (37%) in r²SCAN+rVV10, 0.18 (21%) in optB88-vdW and 0.27 (30%) in RPBE. These are too few for a pass.", "A lower arrangement may exist. A fragment that is no step's reactant has seldom had such a start.", "Of 161 random states and tops on covered faces, a search twice as long from another seed found one lower by over 0.1 eV for 29 (18%), by 1.12 eV at most, and only a higher one for 25. It found one for 1 of the 2 that had none.", "In 14 random cases with no spin in the narrower cells, VASP's r²SCAN+rVV10 gave the saddles' heights over their two ends within 0.008 eV of this program's on average (1.0% of their mean size), and 0.04 eV at worst."], "outcome": "The top is a saddle that was converged on DFT's forces, with a negative curvature along its mode. DFT relaxations from its two sides gave the structures before and after it. Those could stop at 0.05 eV/Å, so either may be a shelf and no true minimum. It's the highest point of a path of several stages, not all of which DFT followed. The saddle's mode hardly changes the reacting Si–H distance, so it's mainly another motion, such as a turn, a slide or an approach to the slab.", "top_above_the_reactants_eV": {"covered": {"rev-vdW-DF2": 1.76, "r²SCAN+rVV10": 1.9, "optB88-vdW": 1.69, "RPBE": 2.25, "range": "0.56 eV, 29% of their mean size (0.21 eV without RPBE)"}}, "top_above_the_free_molecule_eV": {"covered": {"rev-vdW-DF2": 1.38, "r²SCAN+rVV10": 1.49, "optB88-vdW": 1.15, "RPBE": 2.51, "range": "1.36 eV, 83% of their mean size (0.34 eV without RPBE)", "signs": "agree"}}, "rates": {"about": "By transition-state theory, at kT/h over the highest in free energy of the top and the two sides, with no tunnelling, diffusion or count of equivalent paths. Where two fragments meet, a constant is per site, and is to be multiplied by both coverages. The adsorbate's atoms vibrate harmonically on a rigid slab, with imaginary modes and those under 50 cm⁻¹ raised to that, which understates the entropy of what is loosely bound. They leave out the layer's own vibrations and the entropy of its arrangements. The products apart have no energy here, so no rise to them is counted.", "°C": [200, 300, 400], "forward": {"rev-vdW-DF2_zero_point_change_to_the_top_eV": -0.08, "rev-vdW-DF2_prefactor_over_the_top_at_300_°C_per_s": "4.2e+11", "log10_rate_constant_per_s": {"rev-vdW-DF2": [-6.4, -3.2, -1.0], "r²SCAN+rVV10": [-7.8, -4.4, -2.0], "optB88-vdW": [-5.6, -2.6, -0.4], "RPBE": [-11.5, -7.4, -4.6], "range": [5.9, 4.8, 4.2], "range_without_RPBE": [2.2, 1.8, 1.6]}}, "from_the_gas": {"about": "Of an ideal gas that is trapped at every collision, and then either leaves or takes this step, on 15 sites a nm². It assumes a free way to where the path begins, which may be a ready hole in the layer, so the real chance may be orders of magnitude lower.", "collisions_per_site_and_s_at_10_Pa": [6900.0, 6300.0, 5800.0], "log10_chance_per_collision_if_the_way_in_is_free": {"rev-vdW-DF2": [-18.9, -16.3, -14.3], "r²SCAN+rVV10": [-20.1, -17.2, -15.2], "optB88-vdW": [-16.5, -14.2, -12.6], "RPBE": [-30.9, -26.2, -22.8], "range": [14.4, 12.0, 10.2], "range_without_RPBE": [3.6, 3.0, 2.6]}}}, "in_rev-vdW-DF2": {"apart": {"SiHCl3*": "it lies clear of the slab", "H*": "H to 1 Si and 1 Ti"}, "along_the_path": {"before": {"eV_against_the_top_on_the_structures_mesh": -0.11, "parting_Si2–H3_Å": 1.89, "bonded": "Si to 1 Si and 1 Ti; H to 1 Si and 1 Ti"}, "top": {"eV_against_the_top_on_the_structures_mesh": 0.0, "parting_Si2–H3_Å": 1.65, "bonded": "Si to 1 Si and 1 Ti; H to 1 Ti"}, "after": {"eV_against_the_top_on_the_structures_mesh": -0.51, "parting_Si2–H3_Å": 2.52, "bonded": "Si to 1 Si and 1 Ti; H to 1 Si and 1 Ti"}}, "at_the_top": {"bonds_to_the_slab_Å": {"Si2–Si(s)": [2.67], "Si2–Ti(s)": [2.95], "H3–Ti(s)": [1.87]}, "own_bonds_Å": {"Cl1–Si2": 2.09, "Si2–H3": 1.65, "Si2–Cl4": 2.09, "Si2–Cl5": 2.13}, "bader_charge_e": -0.45, "bader_charges_e": {"Cl1": -0.71, "Si2": 2.28, "H3": -0.57, "Cl4": -0.73, "Cl5": -0.71}, "work_function_eV": {"the_layer_alone": 4.3, "with_it": 4.62}, "wavenumbers_cm-1": "428i 70 75 91 92 117 124 166 205 226 391 435 505 1031 1471", "to_the_nearest_spectators_Å": ["Cl1–H(l) 2.49", "Cl5–H(l) 2.52", "Cl5–H(l) 2.66"], "structure_Å": "Cl1 0.00 0.00 2.75; Si2 -0.04 -1.78 1.65; H3 -1.03 -2.51 0.56; Cl4 1.86 -2.62 1.90; Cl5 -1.11 -2.91 3.11; Ti(s) -1.10 -1.64 -1.10; Si(s) 1.10 -0.36 -0.30; H(l) -2.01 1.29 2.05; H(l) 0.24 -5.04 3.12; H(l) -3.36 -3.63 1.90"}}, "notes": ["Some of the clean face's values are from a cell of another width.", "The clean face's top is no saddle.", "The two faces' tops are bound in unlike ways, so their difference includes a change of path.", "Where a top lies below the reactants or the products, the barrier is only the rise to the higher of those.", "In RPBE the reactant lies above the free molecule at this structure, so barriers and rates from that state mean little there."], "doubts": ["Some of these results are doubtful; see the notes after them."], "notes_on_the_results": {"doubts": ["SiHCl3* on the clean face has a pose 0.34 eV lower in rev-vdW-DF2 that counts as broken, though its Si–H distance is only 2.05 Å, so its energy depends on where a bond is taken to end.", "In rev-vdW-DF2 3 of 5 starts of SiHCl3* on the clean face didn't stay as they were. The lowest of those became SiCl3* + H*, 0.34 eV below the given state, which may be short-lived."]}, "run_times": ["a search for a fragment's layers with the learned potential PET-MAD (216 atoms): 9,488 s on 16 vCPUs (AMD EPYC).", "anneals by molecular dynamics, and relaxations with a learned potential, and not DFT (166 atoms): 108 s on one shared H100.", "relaxations with a learned potential, and not DFT (166 atoms): 3 s on one shared H100.", "rev-vdW-DF2 relaxation of a slab in our DFT code, 4 runs (166 atoms): 396 to 634 s each on 16 vCPUs (AMD EPYC).", "rev-vdW-DF2 single point on a slab in our DFT code, with a search for lower electronic states, 3 runs (166 to 171 atoms): 70 to 380 s each on 16 vCPUs (AMD EPYC, Intel Xeon).", "a search for a fragment's poses with the learned potential PET-MAD (101 atoms): 418 s on 16 vCPUs (AMD EPYC).", "a search for a step's saddles with the learned potential PET-MAD, 2 runs (101 to 171 atoms): 1,228 to 3,622 s each on 16 vCPUs (AMD EPYC, Intel Xeon).", "a search for a fragment's poses among spectators with the learned potential PET-MAD (171 atoms): 1,676 s on 16 vCPUs (Intel Xeon).", "rev-vdW-DF2 search for a saddle and its ends in our DFT code, with the learned potential PET-MAD choosing the steps (171 atoms): 974 s on 16 vCPUs (AMD EPYC).", "r²SCAN+rVV10 single point on a slab in our DFT code, with a search for lower electronic states, 2 runs (166 to 171 atoms): 147 to 151 s each on 16 vCPUs (AMD EPYC).", "optB88-vdW single point on a slab in our DFT code, with a search for lower electronic states, 2 runs (166 to 171 atoms): 44 to 71 s each on 16 vCPUs (AMD EPYC, Intel Xeon).", "RPBE single point on a slab in our DFT code, with a search for lower electronic states, 2 runs (166 to 171 atoms): 30 to 40 s each on 16 vCPUs (AMD EPYC).", "rev-vdW-DF2 force constants of an adsorbate by finite differences in our DFT code (171 atoms): 1,274 s on 16 vCPUs (Intel Xeon)."]}